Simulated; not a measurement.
{"formula": "Mn2ZnAs2", "space_group": "P-3m1", "property": "relaxed structure and ground state", "method": {"name": "PBEsol", "program": "VASP 6.6.1", "in_general": "The crystal is relaxed with density functional theory in VASP, a plane-wave PAW code, using PBEsol, a GGA functional, with spin. DFT starts from a learned potential's guess (PET-MAD or PET-OMat) where that lies near the starting structure, and from the starting structure too where the guess goes far. A few collinear magnetic orders are tried wherever a moment survives, and the relaxation keeps the starting symmetry unless such an order lowers it. All this is at 0 K, for perfectly ordered crystals, without zero-point energy, spin–orbit coupling, a Hubbard U or long-range dispersion forces. VASP gives the energies, forces and stresses, and our own optimiser moves the atoms and the cell, with the stress corrected for the finite cutoff.", "caveats": ["This follows a structure of 1991, with all the Zn in octahedra. The real crystal may have Zn and Mn mixed."]}, "structure": {"cell": {"a": 3.792, "c": 6.704}, "sites": [["Mn", "2d", "1/3", "2/3", 0.4068], ["Zn", "1a", 0, 0, 0], ["As", "2d", "1/3", "2/3", 0.7668]], "relaxed_in": "PBEsol", "starting_structure": "a calculated one from the Materials Project", "before_relaxation": {"space_group": "P-3m1", "cell": {"a": 3.958, "c": 6.418}, "sites": [["Mn", "2d", "1/3", "2/3", 0.3775], ["Zn", "1a", 0, 0, 0], ["As", "2d", "1/3", "2/3", 0.7563]]}}, "values": {"volume_Å3_per_atom": 16.7, "density_g_per_cm3": 6.47, "formation_energy_eV_per_atom": 0.115, "band_gap_eV": 0.0, "magnetic_order": "antiferromagnetic", "net_spin_moment_μB_per_formula_unit": 0.0, "largest_atomic_spin_moment_μB": 2.8}, "notes_on_the_results": {"notes": ["Relaxed Mn₂ZnAs₂: space group P-3m1, 5 atoms in the primitive cell, 16.70 Å³ per atom, 6.47 g/cm³", "Neighbours: Mn has 4 As (1 at 2.41 and 3 at 2.48 Å) and 3 Mn at 2.52 Å [MnAs₄ tetrahedron, angles 100 to 118°]. Zn has 6 As at 2.69 Å [ZnAs₆ octahedron]. As has 4 Mn (1 at 2.41 and 3 at 2.48 Å) and 3 Zn at 2.69 Å. The shortest Mn–Zn distance is 3.50 Å and Zn–Zn 3.79 Å.", "Formation energy: 0.115 eV per atom, from α-Mn (space group I-43m, taken as ferrimagnetic, unlike the real metal), hcp Zn (space group P6_3/mmc) and grey As (space group R-3m).", "Magnetism: antiferromagnetic, with no net moment. Spins are opposed in all of the Mn–Mn pairs at 2.52 Å. The spins form alternating (101) layers, 1.5 Å apart. The moments within atomic spheres, whose radii are about 0.4 of each atom's shortest bond and so grow with it, are Mn ±2.80 μB.", "No state is clearly lower than this one, of those found from 21 collinear starts. On one structure close to the final one, rougher runs with fewer k-points give the states these energies in meV per Mn, by the share of Mn–Mn pairs that are opposed: this order (all at 2.52 Å and all at 5.88 Å), −192; all at 2.52 Å and none at 5.88 Å, −189; 2/3 at 2.52 Å and 1/3 at 5.88 Å, −122; 1/3 at 2.52 Å and 1/3 at 5.88 Å, −17.1; parallel (2.0 μB on Mn), 0. With each relaxed and with the full k-points, this state lies 108 meV per Mn below parallel spins. The list leaves out further states, from +12.2 up.", "Band gap (PBEsol): none, so it is a metal. The density of states at the Fermi level, averaged over about 0.1 eV, is 0.48 per eV per atom."]}, "run_times": {"this_calculation": ["The learned potential PET-OMat, first guess at the structure, which DFT may not use (5 atoms): 8 s on 4 vCPUs (AMD EPYC).", "VASP, PBEsol single point, 32 runs: from 17 s (5 atoms, 375 k-points, light settings) to 3.9 min (10 atoms, 432 k-points, spin-polarised) on 16 vCPUs, summing to 44 min.", "The learned potential PET-OMat, finite-difference Hessian to precondition DFT's relaxation, 6 runs: from 10 s to 14 s (both of those: 5 atoms) on 4 vCPUs (AMD EPYC), summing to 72 s.", "VASP, PBEsol relaxation, 6 runs (spin-polarised): from 1.9 min (5 atoms, 288 k-points, 5 steps) to 6.5 min (10 atoms, 144 k-points, 5 steps) on 16 vCPUs, summing to 24 min.", "VASP, PBEsol single point with band energies (5 atoms, 864 k-points, bands at 161 k-points, spin-polarised): 3.4 min on 16 vCPUs (AMD EPYC).", "Together these used 19 vCPU-hours."]}}